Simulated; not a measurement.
{"formula": "BaCa2As2", "space_group": "P-3m1", "property": "band gap under pressure", "method": {"name": "r²SCAN+rVV10, from cells of slightly less and more volume with the shape and atoms relaxed, at 0 K", "program": "dft", "known_error": "In our tests of r²SCAN on nine mostly stiff crystals without moments, the gap's dE/d ln V was on average 1.0 eV from the measured one and its dE/dP 7 meV per GPa, though a soft crystal's error per GPa can be many times that."}, "notes": ["The remaining notes are on the crystal's structure and ground state.", "The gap in r²SCAN+rVV10 is typically 20 to 30% too narrow, by our tests."], "caution": "Some of these results are doubtful; see the notes after them.", "values": {"gap_slope_with_pressure_meV_per_GPa": -17.7, "gap_slope_with_log_volume_eV": 0.7, "least_direct_gap_slope_with_log_volume_eV": 0.87, "hydrostatic_bulk_modulus_GPa": 39.6}, "structure": {"cell": {"a": 4.859, "c": 7.948}, "sites": [["Ba", "1a", 0, 0, 0], ["Ca", "2d", "1/3", "2/3", 0.3622], ["As", "2d", "1/3", "2/3", 0.7442]], "relaxed_in": "r²SCAN+rVV10", "starting_structure": "a calculated one, made by putting other elements into a structure from the Materials Project or the Crystallography Open Database and relaxing it with the learned potential PET-OMat"}, "ground_state": {"method": "r²SCAN+rVV10", "program": "dft", "energy_above_hull_meV_per_atom": 0, "band_gap_eV": 1.71, "magnetic_order": "none"}, "notes_on_the_results": {"notes": ["With 2% less and more volume (steps of 0.02 in ln V), and the shape and atoms relaxed, the pressure changes by +0.82 and −0.76 GPa, which is a bulk modulus of 39.6 GPa. Each 1% of volume changes a by 0.27% and c by 0.47%.", "The r²SCAN+rVV10 gap changes by −15 meV when squeezed and by +13 meV when stretched, so dE/d ln V is 0.70 eV and dE/dP is −17.7 meV per GPa.", "The least direct gap changes by −18 meV when squeezed and by +16 meV when stretched, so its dE/d ln V is 0.87 eV and its dE/dP is −21.9 meV per GPa.", "A slope of under 1 eV in the volume is within the method's error, so even its sign is unsure."]}, "run_times": {"this_property": ["r²SCAN+rVV10 relaxation in a fixed cell, 7 runs (5 atoms, 288 k-points): from 5 s (1 step) to 17 s (2 steps) on 16 vCPUs, summing to 57 s.", "r²SCAN+rVV10 single point with band energies, 3 runs (5 atoms, 75 k-points, bands at 24 k-points): 6 to 7 s each on 4 vCPUs (AMD EPYC), summing to 19 s.", "Together these used 16 vCPU-minutes."]}}